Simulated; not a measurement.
{"formula": "NdSeF", "space_group": "P4/nmm", "property": "phonon spectrum", "method": {"name": "harmonic phonons by finite displacements in r²SCAN", "program": "Our DFT code for the forces and phonopy 4.13 for the interpolation, with our own scripts for the force constants and sums", "known_error": "In our tests of r²SCAN on insulators without moments, the highest optical frequency at Γ, without any longitudinal shift, was typically 1.3% from the measured one (91 crystals) and the entropy at 298 K 1.2% (62), with nine in ten within about 6 and 4%, but one soft polar mode was 30% too low."}, "notes": ["The force constants are from frozen waves at 10 distinct wavevectors, on a superlattice that is at least 16 Å across.", "The LO–TO splitting is from Born charges and ε∞ found by perturbation theory in our DFT code with r²SCAN.", "The optical frequencies at Γ are without the shift of the longitudinal modes.", "The sums over the modes are given whether or not the crystal survives to each temperature, and leave out anharmonicity and thermal expansion.", "The sums also lack the part of the 4f electrons that are held in the core.", "An instability between the calculated wavevectors could be missed, as could a weak one to a uniform strain.", "The Debye temperature is that of a Debye spectrum with the same mean frequency, and can lie far from the usual one, which rests on the sound waves.", "The dispersion's lines are in the reciprocal axes of the conventional cell, and run from Γ up to the wave that doubles the primitive cell. A point with * is interpolated, which is least sure for the lowest branches, and can make a real mode imaginary. At ζ = 0 the longitudinal modes have their shift for that direction.", "Our tests of these vibrations against measurement had no crystal with a partly filled 4f shell in the core.", "The remaining notes are on the crystal's structure and ground state.", "Nd is calculated as trivalent, with its 4f electrons held in the core, so their moment and levels are left out. Its PAW file is pslibrary's, regenerated with an added f projector that was set by agreement with VASP.", "The gap in r²SCAN is typically 20 to 30% too narrow, by our tests."], "caution": "The crystal's structure or ground state is in some doubt; see the notes after the results.", "structure": {"origin_choice": 2, "cell": {"a": 4.042, "c": 7.156}, "sites": [["Nd", "2c", 0.25, 0.25, 0.2168], ["Se", "2c", 0.25, 0.25, 0.6474], ["F", "2a", 0.75, 0.25, 0]], "relaxed_in": "r²SCAN", "starting_structure": "a calculated one from the Materials Project"}, "values": {"has_imaginary_modes": false, "highest_frequency_cm-1": 394, "optical_frequencies_at_gamma_cm-1": [85, 85, 144, 148, 148, 149, 166, 166, 167, 198, 198, 260, 276, 276, 307], "highest_longitudinal_frequency_at_gamma_cm-1": 393, "frequencies_at_zone_boundary_cm-1": {"Z": [56, 56, 60, 60, 94, 99, 150, 150, 165, 165, 166, 198, 198, 203, 260, 276, 276, 394], "R": [80, 80, 99, 99, 122, 122, 142, 142, 170, 170, 182, 182, 241, 241, 264, 264, 279, 279], "A": [87, 87, 110, 110, 124, 124, 147, 147, 167, 167, 175, 175, 181, 181, 273, 273, 300, 300], "M": [92, 92, 98, 98, 141, 141, 148, 148, 151, 151, 181, 181, 182, 182, 273, 273, 307, 307], "X": [98, 98, 100, 100, 121, 121, 143, 143, 156, 156, 185, 185, 241, 241, 267, 267, 279, 279]}, "dispersion_cm-1": {"(ζ, 0, 0)": {"ζ = 0": [0, 0, 0, 85, 85, 144, 148, 149, 166, 166, 167, 168, 198, 260, 271, 276, 276, 308], "ζ = 1/8*": [30, 32, 49, 87, 94, 142, 145, 147, 161, 164, 167, 176, 203, 260, 270, 274, 275, 303], "ζ = 1/4*": [57, 61, 93, 93, 111, 129, 146, 151, 153, 158, 169, 185, 213, 262, 266, 269, 274, 295], "ζ = 3/8*": [80, 84, 99, 115, 117, 123, 142, 143, 150, 166, 172, 189, 227, 255, 265, 271, 272, 286], "ζ = 1/2": [98, 98, 100, 100, 121, 121, 143, 143, 156, 156, 185, 185, 241, 241, 267, 267, 279, 279]}, "(ζ, ζ, 0)": {"ζ = 0": [0, 0, 0, 85, 85, 144, 148, 149, 166, 166, 167, 168, 198, 260, 271, 276, 276, 308], "ζ = 1/8*": [38, 41, 71, 96, 97, 138, 146, 149, 158, 162, 169, 182, 195, 262, 266, 273, 280, 300], "ζ = 1/4": [68, 69, 115, 116, 117, 131, 141, 143, 150, 157, 174, 186, 191, 237, 266, 285, 288, 292], "ζ = 3/8*": [84, 90, 100, 115, 132, 134, 135, 150, 157, 160, 176, 179, 185, 200, 271, 279, 301, 302], "ζ = 1/2": [92, 92, 98, 98, 141, 141, 148, 148, 151, 151, 181, 181, 182, 182, 273, 273, 307, 307]}, "(0, 0, ζ)": {"ζ = 0": [0, 0, 0, 85, 85, 148, 148, 149, 166, 166, 167, 194, 198, 198, 260, 276, 276, 393], "ζ = 1/8*": [15, 15, 24, 83, 83, 145, 148, 148, 166, 166, 167, 196, 198, 198, 260, 276, 276, 393], "ζ = 1/4*": [30, 30, 48, 78, 78, 133, 149, 149, 165, 165, 166, 198, 198, 199, 260, 276, 276, 394], "ζ = 3/8*": [45, 45, 69, 69, 73, 117, 150, 150, 165, 165, 166, 198, 198, 202, 260, 276, 276, 394], "ζ = 1/2": [56, 56, 60, 60, 94, 99, 150, 150, 165, 165, 166, 198, 198, 203, 260, 276, 276, 394]}}, "density_of_states": {"bin_width_cm-1": 20, "percent_of_modes": [0, 1, 2, 5, 10, 7, 12, 14, 14, 7, 3, 2, 2, 12, 8, 1, 0, 0, 0, 0]}, "mean_frequency_cm-1": 173, "mean_frequency_by_element_cm-1": {"Nd": 121, "Se": 149, "F": 250}, "debye_temperature_of_the_mean_frequency_K": 332, "widest_gap_cm-1": 0, "zero_point_energy_meV_per_atom": 32.2, "vibrational_free_energy_meV_per_atom": {"50 K": 32, "100 K": 28, "200 K": 10, "298 K": -18, "600 K": -150, "1000 K": -383}, "vibrational_entropy_J_per_K_mol_atoms": {"50 K": 2.9, "100 K": 10.5, "200 K": 23.6, "298 K": 32.6, "600 K": 49.4, "1000 K": 62.0}, "isochoric_heat_capacity_J_per_K_mol_atoms": {"50 K": 6.6, "100 K": 15.4, "200 K": 21.6, "298 K": 23.3, "600 K": 24.5, "1000 K": 24.8}, "isochoric_specific_heat_at_298_K_J_per_g_K": 0.289, "mean_on_site_force_constant_N_per_m": {"Nd": 141, "Se": 111, "F": 73}, "rms_displacement_along_one_axis_at_298_K_Å": {"Nd": 0.074, "Se": 0.079, "F": 0.095}, "rms_displacement_along_one_axis_at_0_K_Å": {"Nd": 0.033, "Se": 0.04, "F": 0.062}, "rms_displacement_by_axis_at_298_K_Å": {"Nd": {"c": 0.081, "perpendicular to c": 0.071}, "Se": {"c": 0.083, "perpendicular to c": 0.077}, "F": {"c": 0.089, "perpendicular to c": 0.098}}}, "ground_state": {"method": "r²SCAN", "program": "our DFT code", "energy_above_hull_meV_per_atom": 0, "magnetic_order_without_4f_moments": "none"}, "notes_on_the_results": {"notes": ["The zone's boundary is listed only where a wave doubles the cell. The softest mode there has 75% of its kinetic energy on Nd and 16% on Se, and moves the atoms mostly perpendicular to c.", "The spectrum has no gap wider than 6 cm⁻¹.", "The remaining notes are on the crystal's structure and ground state.", "Only estimates put some other structures of this formula higher, so one may still be lower. They rest partly on a stored DFT result in VASP's r²SCAN+rVV10, shifted by a fit to the scale of our DFT code's r²SCAN, and partly on a structure that a learned potential relaxed, and DFT didn't."]}, "run_times": {"this_property": ["Our DFT code, r²SCAN single point, 7 runs (6 atoms, 256 k-points): 11 to 30 s each on 4 vCPUs (AMD EPYC), summing to 3.0 min.", "Our DFT code, r²SCAN single point, 30 runs: from 18 s (12 atoms, 128 k-points) to 52 s (24 atoms, 64 k-points) on 16 vCPUs (AMD EPYC), summing to 17 min.", "Our DFT code, r²SCAN DFPT permittivity and Born charges with their ground state (6 atoms, 192 k-points, 384-point k-mesh for the field's response in a reduced basis, 864-point k-mesh for the sum of the electric susceptibility): 2.5 min on 4 vCPUs (AMD EPYC).", "phonopy, phonon spectrum and thermal properties from given force constants (6 atoms): 2 s on 4 vCPUs (AMD EPYC).", "phonopy, phonon density of states from given force constants (6 atoms): 2 s on 4 vCPUs (AMD EPYC).", "phonopy, phonon dispersion from given force constants (6 atoms): 2 s on 4 vCPUs (AMD EPYC).", "Together these used 4.9 vCPU-hours."]}}